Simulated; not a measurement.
{"formula": "Sr2Mn2Si2C", "space_group": "C2/m", "property": "magnetic moments under pressure", "method": {"name": "r²SCAN, from cells of slightly less and more volume with the shape and atoms relaxed, at 0 K", "program": "dft", "known_error": "In our tests of r²SCAN on three strongly magnetic metals, the net moment's fall with pressure was within 12% of the measured one in two of them, but three times too small in YFe₂, and in 29 crystals whose d ln m/d ln V was 1 or more, another meta-GGA found no magnetic order in half, and typically differed by a factor of two in the rest."}, "notes": ["The remaining notes are on the crystal's structure and ground state.", "r²SCAN can give a metal moments that are too large, or that the real one lacks, and can choose the wrong order."], "values": {"log_moment_slope_with_log_volume": 0.78, "hydrostatic_bulk_modulus_GPa": 63.7}, "structure": {"cell": {"a": 11.315, "b": 4.257, "c": 7.435, "beta": 131.25}, "sites": [["Sr", "4i", 0.43, 0, 0.6943], ["Mn", "4i", 0.1956, 0, 0.0821], ["Si", "4i", 0.1494, 0, 0.7094], ["C", "2a", 0, 0, 0]], "relaxed_in": "r²SCAN", "starting_structure": "a calculated one from the Alexandria database"}, "ground_state": {"method": "r²SCAN", "program": "dft", "energy_above_hull_meV_per_atom": 98, "magnetic_order": "antiferromagnetic"}, "notes_on_the_results": {"notes": ["With 2% less and more volume (steps of 0.02 in ln V), and the shape and atoms relaxed, in the same magnetic order, the pressure changes by +1.33 and −1.21 GPa, which is a bulk modulus of 63.7 GPa. Each 1% of volume changes a by 0.30%, b by 0.32% and c by 0.28%, and the angles too.", "The integral of the spin density's size, which is 1.14 μB per atom, changes by −1.62% when squeezed and by +1.50% when stretched, so d ln m/d ln V is 0.78."]}, "run_times": {"this_property": ["r²SCAN relaxation in a fixed cell, 7 runs (14 atoms, 384 k-points, spin-polarised): from 38 s to 67 s (both of those: 3 steps) on 16 vCPUs (Intel Xeon), summing to 6.2 min."]}}